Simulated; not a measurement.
{"formula": "Sr2ZnSbAs", "space_group": "P2_1/m", "property": "spin–orbit splittings at the band edges", "method": {"name": "r²SCAN with spin–orbit coupling", "program": "dft", "known_error": "In our tests on 11 semiconductors with no atom heavier than tellurium, r²SCAN's split-off energies were typically 5% under the measured ones (in Carrier and Wei, arXiv:cond-mat/0403409), while its gaps are usually too narrow, and its spin splittings have had only one test against measurement (Sakano et al., arXiv:1205.3005)."}, "notes": ["The bands, and so the gap, were made self-consistent with spin–orbit coupling, with no atom moved.", "The crystal has an inversion, which with time reversal keeps every level twofold, so no band's spins are split.", "Coordinates of k are in the reciprocal axes of the conventional cell.", "The remaining notes are on the crystal's structure and ground state.", "Without spin–orbit coupling, a narrow gap in r²SCAN+rVV10 of a compound of Sb, Te, Hg or Tl can be too wide as well as too narrow."], "values": {"r²SCAN_gap_without_the_coupling_eV": 0.65, "r²SCAN_gap_with_the_coupling_eV": 0.61, "valence_top_at": "Γ", "conduction_bottom_at": "near k = (0.29, 0.48, −0.15)", "valence_spin_splitting_meV": 0, "valence_spin_splitting_coefficient_α_eV_Å": 0, "conduction_spin_splitting_meV": 0, "conduction_spin_splitting_coefficient_α_eV_Å": 0}, "structure": {"cell": {"a": 7.617, "b": 4.459, "c": 9.41, "beta": 106.49}, "sites": [["Sr", "2e", 0.1884, 0.25, 0.3991], ["Sr", "2e", 0.2304, 0.25, 0.9683], ["Zn", "2e", 0.5075, 0.25, 0.7343], ["Sb", "2e", 0.6929, 0.25, 0.3028], ["As", "2e", 0.8269, 0.25, 0.8234]], "relaxed_in": "r²SCAN+rVV10", "starting_structure": "a calculated one from the Alexandria database"}, "ground_state": {"method": "r²SCAN+rVV10", "program": "dft", "energy_above_hull_meV_per_atom": 41, "magnetic_order": "none"}, "notes_on_the_results": {"notes": ["Without the coupling, neither edge is a threefold level that lies clear of the other bands, so no split-off energy is given."]}, "run_times": {"this_property": ["r²SCAN single point, 2 runs (10 atoms): 9 s (32 k-points) and 19 s (120 k-points) on 4 vCPUs (AMD EPYC).", "r²SCAN single point with band energies (10 atoms, 72 k-points, bands at 134 k-points): 14 s on 16 vCPUs (AMD EPYC).", "r²SCAN single point with band energies, 2 runs (10 atoms, 72 k-points): 20 s (bands at 16 k-points) and 22 s (bands at 15 k-points) on 4 vCPUs (AMD EPYC).", "r²SCAN+SOC single point with band energies (10 atoms, 50 k-points, with a search for the band edges over many further k-points): 16 s on 16 vCPUs (AMD EPYC).", "Together these used 13 vCPU-minutes."]}}